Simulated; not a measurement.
{"formula": "CsCl3", "space_group": "Pnma", "property": "relaxed structure and formation energy", "method": {"name": "r²SCAN+rVV10", "program": "dft"}, "notes": ["The hull is built from a list of measured and predicted phases of these elements, in the same method. Most of those were relaxed by a learned potential and then loosely by DFT, which in a few left the potential's cell as it was.", "A label such as Cl1 counts that element's sites, in the structure's order.", "The formation energy is relative to bcc Cs and Cl₂ molecules.", "Our list of phases has no other structure of this formula, so none was compared.", "DFT overbinds the Cl₃⁻ ion. In our test of the free ion, Cl⁻ and Cl₂ bind by 1.07 eV in CCSD(T), but by 1.50 in r²SCAN and 1.29 in HSE06. So a crystal that holds it can seem more stable than it is, by about that difference for each ion. In our tests on three salts of Br₃⁻ and I₃⁻, which are measured from the solid halogens, r²SCAN and HSE06 differed by under 0.1 eV, against 0.6 to 0.7 for those of F₃⁻.", "The gap of a halide in r²SCAN+rVV10 is typically 25 to 35% too narrow, by our tests."], "values": {"formation_energy_eV_per_atom": -1.333, "energy_above_hull_meV_per_atom": 0, "cohesive_energy_eV_per_atom": 2.51, "band_gap_eV": 2.84, "gap_is_direct": false, "least_direct_gap_eV": 2.87, "density_g_per_cm3": 3.04, "volume_Å3_per_atom": 32.64, "magnetic_order": "none", "dimensions_of_bonding": 3, "is_polar": false, "nearest_neighbours_Å": {"Cl–Cl": 2.2, "Cs–Cl": 3.38}, "neighbours": {"Cs": "11 Cl at 3.38 to 3.92 Å [1 more Cl at 4.50 Å]", "Cl1": "2 Cl at 2.20 and 2.43 Å (177° apart) and 3 Cs (2 at 3.58 and 1 at 3.92 Å)", "Cl2": "1 Cl at 2.43 Å and 4 Cs (1 at 3.38, 2 at 3.45 and 1 at 3.48 Å)", "Cl3": "1 Cl at 2.20 Å and 4 Cs (1 at 3.53, 1 at 3.64 and 2 at 3.86 Å)"}, "lowest_mixture_of_other_formulas": [{"formula": "CsCl4", "space_group": "P2_1/c", "share_of_atoms": 0.833, "formation_energy_eV_per_atom": -1.106, "structure_is_by_analogy": true}, {"formula": "CsCl", "space_group": "Pm-3m", "share_of_atoms": 0.167, "formation_energy_eV_per_atom": -2.341, "structure_is_from": "the Materials Project"}], "energy_above_that_mixture_meV_per_atom": -21}, "structure": {"cell": {"a": 8.947, "b": 6.252, "c": 9.337}, "sites": [["Cs", "4c", 0.1939, 0.25, 0.0502], ["Cl", "4c", 0.1122, 0.25, 0.5742], ["Cl", "4c", 0.3092, 0.25, 0.3949], ["Cl", "4c", 0.4417, 0.25, 0.7557]], "relaxed_in": "r²SCAN+rVV10", "before_relaxation": {"source": "a calculated one, made by putting other elements into a structure from the Materials Project or the Crystallography Open Database and relaxing it with the learned potential PET-OMat", "space_group": "Pnma", "cell": {"a": 9.757, "b": 6.524, "c": 9.417}, "sites": [["Cs", "4c", 0.1899, 0.25, 0.0511], ["Cl", "4c", 0.133, 0.25, 0.5716], ["Cl", "4c", 0.3214, 0.25, 0.4026], ["Cl", "4c", 0.4624, 0.25, 0.773]]}}, "notes_on_the_results": {"notes": ["DFT reaches this structure both by itself and after a learned potential has taken the relaxation's first steps. No distortion of lower symmetry was looked for, except any that an order of spins or orbitals brings, so the crystal may be unstable against one.", "No moments survive from a start with parallel spins.", "The band gap is indirect, from Γ to a point near k = (0, 0, 0.42). At their nearest, the two edges' k-points lie 0.28 Å⁻¹ apart. The least direct gap lies at Γ. Here k is in the reciprocal axes of the conventional cell."], "on_the_method": {"known_error": "On compounds with a large volume per atom in our tests, it missed measured formation enthalpies by 0.06 eV per atom and volumes by 1.7% on average. Its competing phases and elements may have used any of our builds. Put on one zero, their energies agreed within 0.13 meV per atom in nine of ten, but about one magnetic run in fifty ended in another state."}}, "run_times": {"relaxation_and_ground_state": ["The learned potential PET-MAD, first guess at the structure, which DFT may not use (16 atoms): 17 s on 4 vCPUs (AMD EPYC).", "r²SCAN+rVV10 single point, 2 runs (16 atoms, 16 k-points, spin-polarised): 24 to 25 s each on 4 vCPUs (Intel Xeon).", "r²SCAN+rVV10 single point (16 atoms, 72 k-points): 9 s on 16 vCPUs (Intel Xeon).", "r²SCAN+rVV10 relaxation, 3 runs (16 atoms): from 6 s (16 k-points, 2 steps) to 9 s (12 k-points, 7 steps) on 16 vCPUs, summing to 24 s.", "r²SCAN+rVV10 single point with band energies (16 atoms, 24 k-points, bands at 58 k-points): 15 s on 16 vCPUs (Intel Xeon).", "r²SCAN+rVV10 single point with band energies, 2 runs (16 atoms, 24 k-points): 14 s (bands at 7 k-points) and 16 s (bands at 8 k-points) on 4 vCPUs.", "Together these used 19 vCPU-minutes."]}}